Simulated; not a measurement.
{"formula": "C17H14ClIO2S", "space_group": "P-1", "property": "orbital make-up of the electronic states", "method": {"name": "r²SCAN+rVV10, with Löwdin's projections of the states", "program": "our DFT code", "known_error": "In our tests on 61 crystals, our DFT code and VASP agreed within 0.05 eV on a centre and 1 point on a share nine times in ten, but another choice of orbitals often changes a share by 10 to 60% of itself, and typically moves a centre by 0.1 eV, or by 0.3 for an early metal's d and 0.7 for a metal's p."}, "notes": ["Our DFT code projects the states on free atoms' orbitals, made orthogonal by Löwdin's method, and our own script averages over energy, so counts and shares are approximate.", "A shell's centre is the mean energy of the middle 80% of its filled states, over all its element's atoms, and its marks are the means around their 10% and 90% points. Its count includes its share of the bonds, so a formally empty shell has one too.", "What a shell has below the lowest energy that is counted, as in the 2s bands of N, O and F, is left out, so its count can be short.", "Energies are from the valence-band top, and states are counted down to −12 eV. A shell may have gaps between its marks, so its centre is a mean and needn't be a level. Weight in a distant band can pull a mark far out, and the centre too.", "The shares of the highest filled and the lowest empty state are means over any states that are degenerate with them. Those within 0.3 eV can differ, since a flatter band nearby can outweigh that state.", "The rest of the states lies in shells that aren't named, such as most elements' outer s, or in no orbital, as between the atoms.", "These states are calculated without spin–orbit coupling, which would split I 5p.", "The remaining notes are on the crystal's structure and ground state.", "In a crystal of molecules, the gap in r²SCAN+rVV10 was typically 35 to 45% narrower than by G₀W₀ in our tests."], "structure": {"cell": {"a": 7.254, "b": 10.115, "c": 11.916, "alpha": 69.14, "beta": 88.28, "gamma": 72.34}, "sites": [["C", "2i", 0.0105, 0.2948, 0.1462], ["C", "2i", 0.0193, 0.609, 0.6826], ["C", "2i", 0.0464, 0.2705, 0.2672], ["C", "2i", 0.0741, 0.1784, 0.1026], ["C", "2i", 0.1472, 0.1249, 0.3384], ["C", "2i", 0.1735, 0.0332, 0.1755], ["C", "2i", 0.2086, 0.0063, 0.2978], ["C", "2i", 0.2588, 0.3295, 0.5938], ["C", "2i", 0.2849, 0.9259, 0.4992], ["C", "2i", 0.288, 0.9368, 0.7023], ["C", "2i", 0.2949, 0.8771, 0.4041], ["C", "2i", 0.3516, 0.8566, 0.6259], ["C", "2i", 0.3548, 0.8754, 0.823], ["C", "2i", 0.4305, 0.3144, 0.6723], ["C", "2i", 0.4513, 0.3509, 0.2042], ["C", "2i", 0.4831, 0.7121, 0.6748], ["C", "2i", 0.4846, 0.7318, 0.8688], ["H", "2i", 0.0704, 0.5941, 0.9143], ["H", "2i", 0.0853, 0.6457, 0.598], ["H", "2i", 0.1019, 0.425, 0.3366], ["H", "2i", 0.1237, 0.511, 0.7472], ["H", "2i", 0.1329, 0.3235, 0.6455], ["H", "2i", 0.183, 0.0472, 0.6674], ["H", "2i", 0.2166, 0.9445, 0.1404], ["H", "2i", 0.2172, 0.4359, 0.5179], ["H", "2i", 0.2922, 0.24, 0.5583], ["H", "2i", 0.3046, 0.9376, 0.8816], ["H", "2i", 0.3482, 0.462, 0.1673], ["H", "2i", 0.4099, 0.412, 0.6967], ["H", "2i", 0.4665, 0.215, 0.7545], ["H", "2i", 0.4615, 0.3513, 0.3823], ["O", "2i", 0.1953, 0.0768, 0.4594], ["O", "2i", 0.201, 0.6833, 0.3363], ["S", "2i", 0.3563, 0.691, 0.4121], ["I", "2i", 0.0018, 0.7725, 0.08], ["Cl", "2i", 0.4306, 0.3449, 0.9804]], "relaxed_in": "r²SCAN+rVV10", "starting_structure": "a measured one from the Crystallography Open Database"}, "values": {"filled_shells": {"C 2p": {"electrons_per_atom": 2.8, "centre_eV": -5.04, "lower_mark_eV": -9.3, "upper_mark_eV": -1.3}, "H 1s": {"electrons_per_atom": 0.7, "centre_eV": -5.59, "lower_mark_eV": -9.9, "upper_mark_eV": -3.4}, "O 2p": {"electrons_per_atom": 4.4, "centre_eV": -4.25, "lower_mark_eV": -8.1, "upper_mark_eV": -0.9}, "S 3p": {"electrons_per_atom": 2.8, "centre_eV": -5.15, "lower_mark_eV": -9.0, "upper_mark_eV": -1.0}, "I 5p": {"electrons_per_atom": 4.9, "centre_eV": -1.63, "lower_mark_eV": -4.3, "upper_mark_eV": -0.4}, "Cl 3p": {"electrons_per_atom": 5.1, "centre_eV": -3.47, "lower_mark_eV": -6.8, "upper_mark_eV": -1.7}}, "shares_within_0.3_eV_of_the_valence_band_top_percent": {"C 2p": 73, "I 5p": 12, "Cl 3p": 6, "O 2p": 5, "S 3p": 2, "the rest": 2}, "shares_within_0.3_eV_of_the_conduction_band_bottom_percent": {"C 2p": 84, "O 2p": 6, "Cl 3p": 2, "S 3p": 2, "H 1s": 1, "the rest": 5}, "shares_of_the_highest_filled_state_percent": {"C 2p": 72, "I 5p": 17, "Cl 3p": 6, "O 2p": 2, "S 3p": 1, "the rest": 1}, "shares_of_the_lowest_empty_state_percent": {"C 2p": 82, "O 2p": 6, "S 3p": 2, "H 1s": 2, "Cl 3p": 2, "the rest": 6}}, "ground_state": {"method": "r²SCAN+rVV10", "program": "our DFT code", "energy_above_hull_meV_per_atom": 216, "magnetic_order": "none"}, "run_times": {"this_property": ["Our DFT code, r²SCAN+rVV10 single point with density of states (72 atoms, 36 k-points, 280-point k-mesh for the density of states): 6.2 min on 16 vCPUs (Intel Xeon)."]}}